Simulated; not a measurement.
{"formula": "Mg2CdO3", "space_group": "P-3m1", "property": "point defect", "of": {"defect": "Cd vacancy"}, "method": {"name": "HSE06 supercell at one k-point, with the atoms held where r²SCAN left them after a search in PBEsol, and corrected for its size", "program": "VASP 6.6.1, with our DFT code for the band gap and the permittivities, and pydefect 0.10.1 for the correction", "known_error": "This sort of defect wasn't checked systematically, but donors' levels deeper than 0.1 eV were 0.3 eV from measured ones on average, and anion vacancies' 0.5 eV; it binds localised holes less deeply than our study in r²SCAN, by up to 2 eV in the widest gaps."}, "notes": ["Charges from +2 to −2 were calculated, in a supercell of 72 atoms whose images lie 9.9 Å apart. There, at one mean-value k-point, away from Γ, VASP relaxed 29 defect structures with PBEsol, and then, with r²SCAN, the best at each charge that the defect held. A relaxation stops, often at its first step in the second functional, once it is predicted to gain under 4 meV more in the first or 8 meV in the second, and that gain is counted. One that runs out of steps may have up to 50 meV left. The size correction (after Kumagai and Oba) uses a static permittivity of 12.3 to 13.3 by axis.", "At a charge of 0 or above, the vacancy's holes can bond the anions around it in many ways. So further starting structures brought those anions together, or moved one towards the empty site. The most promising new structures, if any, were also relaxed in r²SCAN, and count where it finds them clearly lower. A still lower one isn't ruled out.", "Only the nearest neighbours are listed, so longer bonds may be left out.", "The remaining notes are on the crystal's structure and ground state.", "The gap in r²SCAN is typically 20 to 30% too narrow, by our tests."], "caution": "Some of these results are doubtful; see the notes after them.", "structure": {"cell": {"a": 3.08, "c": 7.702}, "sites": [["Mg", "2d", "1/3", "2/3", 0.344], ["Cd", "1a", 0, 0, 0], ["O", "1b", 0, 0, 0.5], ["O", "2d", "1/3", "2/3", 0.8055]], "relaxed_in": "r²SCAN", "starting_structure": "a calculated one from the Open Quantum Materials Database"}, "values": {"host_band_gap_eV": 3.65, "stable_charges": [2, -1, -2], "further_charges_may_be_stable": true, "transition_levels": [{"charges": "+2/-1", "above_valence_band_eV": 0.68, "below_conduction_band_eV": 2.96}, {"charges": "-1/-2", "above_valence_band_eV": 0.77, "below_conduction_band_eV": 2.87}]}, "ground_state": {"method": "r²SCAN", "program": "our DFT code", "energy_above_hull_meV_per_atom": 53, "magnetic_order": "none"}, "notes_on_the_results": {"notes": ["VASP then ran HSE06 on five of the defect's structures and on the perfect cell, with the atoms held. Those are the states that were stable in r²SCAN or might become so, and the hybrid hasn't tested any other charge. The valence-band top is the perfect cell's highest level, moved by r²SCAN's step from its k-point to the true top, and the gap of 3.6 eV is HSE06's by our DFT code.", "As the Fermi level rises through the gap, the defect's charge goes from +2 to −1, then −2. (+2/−1) lies 0.68 eV above the valence-band top and 2.96 eV below the conduction-band bottom. It takes more than one electron at once (negative U), and there the charge +1 lies 0.49 eV higher and 0 lies 0.03 eV higher. (−1/−2) lies 0.77 eV above the valence-band top and 2.87 eV below the conduction-band bottom.", "Counting from the valence-band top, the study from r²SCAN's energies, in the same gap, has (+2/−1) unsettled at 0.48 eV; (−1/−2) at 1.27 eV. That study's energy at a charge of −1 isn't plain r²SCAN's, whose self-interaction tends to spread a carrier. The trapped hole's energy is taken from its orbital, as calculated in the same structure without that carrier.", "At a charge of −2, its 6 nearest O (at first 2.32 Å away) move about 0.1 Å outwards. At a charge of −1, with one unpaired electron and 77% of the atoms' spin on two O, its 6 nearest O (at first 2.32 Å away) move about 0.1 Å outwards. At a charge of +2, one O atom nearby moves 1.8 Å towards the site, and then has 2 O at 1.48 Å.", "At a charge of +1, HSE06 leaves a force of 1.8 eV/Å, net of any in the perfect cell, on an atom of a localised state that misses being stable by 0.49 eV, so that state might gain up to some tenths of an eV by relaxing. With self-interaction taken out, the study in r²SCAN traps a hole 1.27 eV from the valence-band top, at a charge of −1. Methods can differ by half an eV or more on such a carrier, even on one structure.", "HSE06 often makes so wide a gap too narrow, by a few tenths of an eV or, in the widest, by over 2 eV, so levels may lie further from one edge or both than is given, and one just inside the true gap may be missed."]}, "run_times": {"this_property": ["Our DFT code, r²SCAN single point (6 atoms, 144 k-points): 4 s on 4 vCPUs (Intel Xeon 6975P-C).", "Our DFT code, HSE06 single point with band energies (6 atoms, 144 k-points, bands at 3 k-points): 22 s on 16 vCPUs (Intel Xeon).", "Our DFT code, r²SCAN single point with band energies (6 atoms, 400 k-points, bands at 4 k-points): 8 s on 4 vCPUs (Intel Xeon).", "Our DFT code, r²SCAN DFPT Γ-point phonons, permittivity and Born charges with their ground state (6 atoms, 243 k-points, further k-points of its own for the field's response): 14 s on 16 vCPUs (AMD EPYC).", "pydefect, finite-size charge corrections, 36 runs: 2 to 3 s each on 4 vCPUs, summing to 77 s.", "Its runs, timed or not, include those on the perfect crystal, and the semilocal search for the defect's structures."]}}